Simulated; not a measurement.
{"formula": "La3Mo14O30", "space_group": "P1", "property": "magnetic ground state among collinear orders", "method": {"name": "r²SCAN+U (U = 2.7 eV on Mo)", "program": "our DFT code", "known_error": "On oxides and halides with a U in our tests, it told rightly whether a magnet has a net moment or is an antiferromagnet in 158 of 184, missed measured ordered moments by 0.3 μB on average, and gave an order to 10 of 11 that really have none. Its competing phases and elements may have used any of our builds. Put on one zero, their energies agreed within 0.13 meV per atom in nine of ten, but about one magnetic run in fifty ended in another state."}, "notes": ["The moments are spins alone, and a site's is that within a sphere whose radius is about 0.4 of its atom's shortest bond. That holds only a third to three quarters of a 4d or 5d ion's spin.", "A label such as Mo1 counts that element's sites, in the structure's order.", "In r²SCAN+U, our DFT code puts Mo₂O₃, of which our lists have no measured sample, 0.2 eV per Mo below a mixture of Mo and MoO₂, with the metal at its fitted energy. VASP, whose U acts on other orbitals, puts it 0.1 eV above. So the energy of a reaction in which trivalent Mo changes its valence is unsure by a few tenths of an eV per Mo, which can bear on the energy above the hull.", "The gap in r²SCAN+U may be too narrow, but a U on Mo or W can also open a gap in a crystal that is really a metal.", "With a U, an order of the d orbitals can distort a crystal far more than it really does."], "caution": "Some of these results are doubtful; see the notes after them.", "values": {"magnetic_order": "antiferromagnetic", "kind_of_order_is_decided_in_this_method": true, "net_moment_μB_per_formula_unit": 0.0, "site_moments_μB": {"Mo1": [1.08, -1.08], "Mo14": [1.12, -1.12], "Mo2": [0.56, -0.56], "Mo13": [1.05, -1.05], "Mo3": [1.5, -1.5], "Mo12": [1.01, -1.01], "Mo6": [1.54, -1.54], "Mo10": [1.57, -1.57], "Mo9": [1.62, -1.62], "Mo8": [0.99, -0.99], "Mo7": [1.55, -1.55], "Mo5": [1.05, -1.05], "Mo11": [1.1, -1.1], "Mo4": [1.66, -1.66], "O6": [0.05, -0.05], "O8": [0.08, -0.08], "O4": [0.1, -0.1], "O16": [0.04, -0.04], "O27": [0.04, -0.04], "O12": [0.03, -0.03], "O14": [0.04, -0.04], "O25": [0.04, -0.04], "O18": [0.03, -0.03], "O19": [0.05, -0.05]}, "list_of_orders_from_another_structure_or_filling": [{"order": "the ground state's order (spins opposed in all of the Mo6–Mo8 pairs at 2.87 Å, all of the Mo10–Mo9 pairs at 2.91 Å, all of the Mo5–Mo8 pairs at 2.96 Å, all of the Mo11–Mo6 pairs at 2.96 Å, none of the Mo4–Mo8 pairs at 3.10 Å, all of the Mo10–Mo12 pairs at 3.61 Å, all of the Mo13–Mo6 pairs at 3.74 Å and all of the Mo10–Mo2 pairs at 3.79 Å)", "energy_meV_per_magnetic_atom": -142}, {"order": "spins opposed in all of the Mo6–Mo8 pairs at 2.87 Å, all of the Mo10–Mo9 pairs at 2.91 Å, all of the Mo5–Mo8 pairs at 2.96 Å, all of the Mo11–Mo6 pairs at 2.96 Å, all of the Mo4–Mo8 pairs at 3.10 Å, none of the Mo10–Mo12 pairs at 3.61 Å, none of the Mo13–Mo6 pairs at 3.74 Å and all of the Mo10–Mo2 pairs at 3.79 Å", "energy_meV_per_magnetic_atom": -118}, {"order": "spins opposed in all of the Mo6–Mo8 pairs at 2.87 Å, all of the Mo10–Mo9 pairs at 2.91 Å, all of the Mo5–Mo8 pairs at 2.96 Å, none of the Mo11–Mo6 pairs at 2.96 Å, all of the Mo4–Mo8 pairs at 3.10 Å, all of the Mo10–Mo12 pairs at 3.61 Å, all of the Mo13–Mo6 pairs at 3.74 Å and none of the Mo10–Mo2 pairs at 3.79 Å", "energy_meV_per_magnetic_atom": -108}, {"order": "spins opposed in none of the Mo6–Mo8 pairs at 2.87 Å, all of the Mo10–Mo9 pairs at 2.91 Å, all of the Mo5–Mo8 pairs at 2.96 Å, all of the Mo11–Mo6 pairs at 2.96 Å, none of the Mo4–Mo8 pairs at 3.10 Å, all of the Mo10–Mo12 pairs at 3.61 Å, none of the Mo13–Mo6 pairs at 3.74 Å and all of the Mo10–Mo2 pairs at 3.79 Å", "energy_meV_per_magnetic_atom": -47}, {"order": "parallel spins", "energy_meV_per_magnetic_atom": 0}]}, "structure": {"cell": {"a": 7.086, "b": 7.844, "c": 10.94, "alpha": 94.56, "beta": 101.51, "gamma": 99.59}, "sites": [["La", "1a", 0, 0, 0], ["La", "1a", 0.0049, 0.593, 0.6667], ["La", "1a", 0.0451, 0.3553, 0.2893], ["Mo", "1a", 0.185, 0.8562, 0.2792], ["Mo", "1a", 0.186, 0.4061, 0.9285], ["Mo", "1a", 0.2015, 0.9685, 0.5725], ["Mo", "1a", 0.5086, 0.6636, 0.5099], ["Mo", "1a", 0.5132, 0.1084, 0.8765], ["Mo", "1a", 0.5134, 0.3868, 0.7006], ["Mo", "1a", 0.5127, 0.8154, 0.0623], ["Mo", "1a", 0.5217, 0.7412, 0.7943], ["Mo", "1a", 0.5233, 0.189, 0.1537], ["Mo", "1a", 0.5277, 0.5475, 0.2472], ["Mo", "1a", 0.5297, 0.2652, 0.44], ["Mo", "1a", 0.8409, 0.9634, 0.3688], ["Mo", "1a", 0.8493, 0.5197, 0.016], ["Mo", "1a", 0.8528, 0.0664, 0.6574], ["O", "1a", 0.0062, 0.1389, 0.515], ["O", "1a", 0.015, 0.5786, 0.8861], ["O", "1a", 0.0174, 0.0452, 0.2382], ["O", "1a", 0.0174, 0.6961, 0.1434], ["O", "1a", 0.0214, 0.891, 0.6994], ["O", "1a", 0.0242, 0.7956, 0.4188], ["O", "1a", 0.0272, 0.3269, 0.0593], ["O", "1a", 0.0278, 0.2358, 0.8071], ["O", "1a", 0.3203, 0.5064, 0.7916], ["O", "1a", 0.3213, 0.6562, 0.3316], ["O", "1a", 0.3234, 0.9498, 0.1404], ["O", "1a", 0.3336, 0.2024, 0.9783], ["O", "1a", 0.3368, 0.7597, 0.6294], ["O", "1a", 0.3507, 0.0405, 0.4299], ["O", "1a", 0.3519, 0.4097, 0.5155], ["O", "1a", 0.3563, 0.8586, 0.8862], ["O", "1a", 0.365, 0.3046, 0.2682], ["O", "1a", 0.3667, 0.5574, 0.0594], ["O", "1a", 0.3731, 0.14, 0.7135], ["O", "1a", 0.6618, 0.3595, 0.8834], ["O", "1a", 0.6618, 0.8003, 0.2412], ["O", "1a", 0.6773, 0.0576, 0.043], ["O", "1a", 0.681, 0.5117, 0.4283], ["O", "1a", 0.6823, 0.631, 0.6861], ["O", "1a", 0.695, 0.9051, 0.5137], ["O", "1a", 0.7061, 0.1717, 0.3287], ["O", "1a", 0.707, 0.9833, 0.8011], ["O", "1a", 0.7093, 0.7239, 0.9571], ["O", "1a", 0.7157, 0.2739, 0.6146], ["O", "1a", 0.7244, 0.428, 0.1596]], "relaxed_in": "r²SCAN+U (U = 2.7 eV on Mo)", "starting_structure": "a calculated one from the Open Quantum Materials Database"}, "ground_state": {"method": "r²SCAN+U", "program": "our DFT code", "energy_above_hull_meV_per_atom": 76}, "notes_on_the_results": {"notes": ["By their coarse meshes of k-points, the list's energies can be several meV off.", "The runs in the list of orders had another structure, spin state or filling of the orbitals than the ground state, so their energies don't measure the coupling of its spins.", "The crystal's relaxation began in space group P-1 with 47 atoms in the primitive cell, and didn't keep that symmetry.", "Spins are opposed in all of the Mo6–Mo8 pairs at 2.87 Å and in all of the Mo10–Mo9 pairs at 2.91 Å. The pairs that O bridges at over 140° are Mo–O–Mo at 3.86 Å (175°) and 3.91 Å (174°), all parallel.", "This is the lowest state found from 75 collinear starts. The list's distances and energies, per Mo, are from rougher runs with fewer k-points, on one structure close to the final one. With the two compared states relaxed and with the full k-points, this state lies 72 meV per Mo below parallel spins. The list leaves out further states, from −81 up.", "Parallel spins gain 39 meV per Mo when they are relaxed from the opposed order's symmetrised structure and larger moments. That shifts atoms by up to 0.16 Å, and the gain includes any tilts or other moves that come with it. The comparison of the orders is with that state.", "The electrons with a U may settle in several states, and this is the lowest that a search found in this cell. The orbitals with a U have less symmetry than the starting structure, and the atoms were free to follow. A run that starts from free atoms' orbitals, with high parallel spins, ends instead in a metal. That lies 5 meV per atom above the lowest state that a search of the orbitals finds, with both on a starting guess that a learned potential had relaxed and DFT hadn't.", "A U works against bonds between atoms of Mo or W, and favours moments in their place. In our tests the U stretched the Mo–Mo pairs of four halides 0.6 to 0.7 Å beyond their measured lengths, which r²SCAN alone missed by 0.2 to 0.3. It stretched two other crystals' by 0.2, and left several as they were. In this crystal, atoms of Mo or W have moments, and their polyhedra share edges or faces. Not all such neighbours really bond. But if these do, their moments, their couplings and the gap may be false, and a form with shorter bonds may be more stable. An oxide may also seem much more stable than it is: of 36 with such moments, the U lowered the energy above the hull in 28, and by over 100 meV per atom in 11."]}}